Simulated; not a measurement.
{"formula": "SrSc2Ga4", "space_group": "Immm", "property": "electric field gradients and quadrupole couplings", "method": {"name": "r²SCAN", "program": "dft", "known_error": "In our tests on 74 crystals, 83 quadrupole couplings of various elements lay typically 10% from the measured ones, and within 25% four times in five, though small ones can be far off."}, "notes": ["The gradients are for atoms at rest. Vzz is the tensor's principal value of largest size. A coupling is the size of eQVzz/h, for the isotope's tabulated quadrupole moment Q (Stone, IAEA, INDC(NDS)-0833, 2021). A site's number counts its element's sites in the structure's order."], "caution": "Some of these results are doubtful; see the notes after them.", "values": {"sites": {"Sr": {"Vzz_1e21_V_per_m2": 1.93, "asymmetry": 0.94, "isotope": "87Sr", "quadrupole_coupling_size_MHz": 14.2, "highest_NQR_line_MHz": 2.19}, "Sc": {"Vzz_1e21_V_per_m2": -1.58, "asymmetry": 0.16, "isotope": "45Sc", "quadrupole_coupling_size_MHz": 8.43, "highest_NQR_line_MHz": 1.8}, "Ga1": {"Vzz_1e21_V_per_m2": 0.42, "asymmetry": 0.87, "Vzz_axis": "along a", "isotope": "69Ga", "quadrupole_coupling_size_MHz": 1.76, "highest_NQR_line_MHz": 0.984}, "Ga2": {"Vzz_1e21_V_per_m2": 1.61, "asymmetry": 0.17, "Vzz_axis": "along a", "isotope": "69Ga", "quadrupole_coupling_size_MHz": 6.65, "highest_NQR_line_MHz": 3.34}}}, "structure": {"cell": {"a": 4.171, "b": 4.119, "c": 17.904}, "sites": [["Sr", "2a", 0, 0, 0], ["Sc", "4j", 0.5, 0, 0.3121], ["Ga", "4i", 0, 0, 0.426], ["Ga", "4j", 0.5, 0, 0.1551]], "relaxed_in": "r²SCAN", "starting_structure": "a calculated one from the Alexandria database"}, "ground_state": {"method": "r²SCAN", "program": "dft", "energy_above_hull_meV_per_atom": 86, "magnetic_order": "none"}, "notes_on_the_results": {"notes": ["By Löwdin's projections, Ga1's p orbital along the axis of Vzz holds 0.85 electrons, and the two across it 0.75 each on average; Ga2's p orbital along the axis of Vzz holds 0.92 electrons, and the two across it 0.87 each on average. These counts move charge from anions to cations, so they compare only between sites with like neighbours, and to about 0.03 electron. In our tests an imbalance of under 0.2 electron followed the gradient poorly.", "At Sr and Sc, a coarser mesh of k-points may change the gradient by up to a quarter, or by 0.04 × 10²¹ V/m² where it is small.", "Where the asymmetry is near 1, Vzz's sign and axis say little."]}, "run_times": {"this_property": ["r²SCAN single point with electric field gradients, 2 runs (7 atoms): 13 s (1,296 k-points) and 20 s (2,700 k-points) on 16 vCPUs (AMD EPYC).", "r²SCAN single point (7 atoms, 576 k-points): 25 s on 4 vCPUs (AMD EPYC).", "Together these used 10 vCPU-minutes."]}}